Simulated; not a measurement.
{"formula": "K2ReF8", "space_group": "Pnma", "property": "Bader charges", "method": {"name": "r²SCAN, with Bader's analysis of the density", "program": "our DFT code", "known_error": "In our tests on over 100 crystals, our DFT code's and VASP's mean charges of an element differed by 0.01 e in the median, and by about 0.3 e at most, in perchlorates, where our DFT code's match a calculation with all the electrons."}, "notes": ["A Bader charge is not an oxidation state: in a salt it's usually smaller, and in an alloy it also counts how the atoms share the space.", "Our own script averages the atoms' charges, and gives any maximum of the density on a bond between two like atoms of a non-metal or metalloid to those atoms.", "The values leave out spin–orbit coupling.", "The remaining notes are on the crystal's structure and ground state.", "The magnetic orders were compared without spin–orbit coupling, which is strong on Re, and can change which is lowest.", "r²SCAN can choose the wrong magnetic order, or give one to a crystal that really has none."], "caution": "The crystal's structure or ground state is in some doubt; see the notes after the results.", "structure": {"cell": {"a": 8.622, "b": 5.846, "c": 12.44}, "sites": [["K", "4c", 0.0519, 0.25, 0.2103], ["K", "4c", 0.17, 0.25, 0.56], ["Re", "4c", 0.2148, 0.25, 0.8778], ["F", "4c", -0.0022, 0.25, 0.839], ["F", "4c", 0.2657, 0.25, 0.0309], ["F", "8d", 0.1047, 0.549, 0.3872], ["F", "8d", 0.1303, 0.5264, 0.9352], ["F", "8d", 0.2064, 0.0484, 0.7526]], "relaxed_in": "r²SCAN", "starting_structure": "a measured one from the Crystallography Open Database"}, "values": {"mean_charges_e": {"K": 0.92, "Re": 3.24, "F": -0.64}, "mean_basin_volumes_Å3": {"K": 18.9, "Re": 8.4, "F": 13.7}}, "ground_state": {"method": "r²SCAN", "program": "our DFT code", "energy_above_hull_meV_per_atom": 0, "magnetic_order": "ferromagnetic", "kind_of_order_is_decided_in_this_method": false}, "notes_on_the_results": {"notes": ["The remaining notes are on the crystal's structure and ground state.", "The magnetic order is undecided, since the lowest states are too close to rank with confidence.", "The gap depends on the order: in r²SCAN and on the same k-points, another state, with opposed spins and no net moment, has a gap that is 0.07 eV wider.", "Without a U, the gap in r²SCAN of a compound with moments on an open d shell can be several times too narrow."]}, "run_times": {"this_property": ["Our DFT code, r²SCAN single point with Bader charges (44 atoms, 96 k-points, spin-polarised): 81 s on 16 vCPUs (AMD EPYC)."]}}